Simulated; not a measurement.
{"formula": "Sc5Pd4Sn", "space_group": "P4/mmm", "property": "Mössbauer parameters", "of": {"nucleus": "119Sn"}, "method": {"name": "r²SCAN", "program": "dft", "known_error": "In our tests its isomer shifts missed 27 measured ones by 0.12 mm/s on average, and its splittings were typically a quarter off, and too large for tin(II)."}, "notes": ["The parameters are for atoms at rest. Velocities are for the γ ray of 23.87 keV. The splitting has the sign of eQVzz, for the excited level's tabulated quadrupole moment Q of −132 mb (Stone, IAEA, INDC(NDS)-0833, 2021).", "The isomer shift is against CaSnO₃ or SnO₂, from the density at the nucleus by a straight line that is fitted to the measured shifts of 27 sites. How well it ranks similar crystals hasn't been tested.", "Spin–orbit coupling is left out, which can move the gradients at and beside Sn. In our tests it moved some heavy elements' by next to nothing, and Bi's in Bi₂Se₃ by over half."], "values": {"sites": {"Sn": {"isomer_shift_mm_per_s": 1.97, "quadrupole_splitting_mm_per_s": 1.37, "Vzz_1e21_V_per_m2": -16.5, "asymmetry": 0, "Vzz_axis": "along c"}}}, "structure": {"cell": {"a": 3.295, "c": 17.355}, "sites": [["Sc", "1a", 0, 0, 0], ["Sc", "2g", 0, 0, 0.1895], ["Sc", "2g", 0, 0, 0.3789], ["Pd", "2h", 0.5, 0.5, 0.0935], ["Pd", "2h", 0.5, 0.5, 0.2826], ["Sn", "1d", 0.5, 0.5, 0.5]], "relaxed_in": "r²SCAN", "starting_structure": "a calculated one from the Alexandria database"}, "ground_state": {"method": "r²SCAN", "program": "dft", "energy_above_hull_meV_per_atom": 44, "magnetic_order": "none"}, "notes_on_the_results": {"notes": ["By Löwdin's projections, Sn's valence shell holds 1.47 s and 3.15 p electrons, of which the p orbital along the axis of Vzz holds 1.23 electrons, and the two across it 0.96 each on average. These counts move charge from anions to cations, so they compare only between sites with like neighbours, and to about 0.03 electron. In our tests such counts followed large changes of a gradient, but not always those of about 10%. In a few test crystals an s electron was worth about +3.6 mm/s of shift, and a p electron −0.4."]}, "run_times": {"this_property": ["r²SCAN single point with electric field gradients, 2 runs (10 atoms): 11 s (1,024 k-points) and 19 s (2,166 k-points) on 16 vCPUs (AMD EPYC).", "r²SCAN single point (10 atoms, 484 k-points): 26 s on 4 vCPUs (AMD EPYC).", "Together these used 9.7 vCPU-minutes."]}}